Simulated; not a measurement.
{"formula": "CaGd2B10O19", "space_group": "C2", "property": "band gap", "method": {"name": "HSE06, without phonons or spin–orbit coupling", "program": "dft", "known_error": "In our tests on 19 crystals other than halides to which it gave over 6 eV, HSE06 missed the measured gap, mostly an edge of absorption, by 0.65 eV on average, and was usually too narrow."}, "notes": ["The least direct gap is taken within one spin.", "HSE06 with spin–orbit coupling isn't set up here for magnets.", "Coordinates of k are in the reciprocal axes of the conventional cell.", "The remaining notes are on the crystal's structure and ground state.", "r²SCAN can choose the wrong magnetic order, or give one to a crystal that really has none."], "caution": "The crystal's structure or ground state is in some doubt; see the notes after the results.", "structure": {"cell": {"a": 10.861, "b": 6.496, "c": 8.965, "beta": 91.96}, "sites": [["Ca", "2a", 0, 0.0066, 0], ["Gd", "4c", 0.1578, 0.1796, 0.643], ["B", "4c", 0.0433, 0.5103, 0.343], ["B", "4c", 0.0731, 0.8805, 0.3751], ["B", "4c", 0.1104, 0.7491, 0.7715], ["B", "4c", 0.1776, 0.203, 0.296], ["B", "4c", 0.2325, 0.2111, 0.026], ["O", "2b", 0, 0.9539, 0.5], ["O", "4c", 0.0097, 0.898, 0.7557], ["O", "4c", 0.0744, 0.3089, 0.3751], ["O", "4c", 0.0698, 0.5406, 0.7195], ["O", "4c", 0.1199, 0.6655, 0.3878], ["O", "4c", 0.1464, 0.1911, 0.1372], ["O", "4c", 0.1459, 0.7409, 0.9308], ["O", "4c", 0.1857, 0.0018, 0.3697], ["O", "4c", 0.1904, 0.1914, 0.8843], ["O", "4c", 0.211, 0.8217, 0.6809]], "relaxed_in": "r²SCAN", "starting_structure": "a guess, made by putting other elements into another crystal's structure, and relaxing or resizing it with learned potentials"}, "values": {"band_gap_eV": 7.27, "gap_type": "between opposite spins", "valence_top_at": "Γ", "conduction_bottom_at": "zone-boundary point k = (1, 0, 0)", "least_direct_gap_eV": 7.32, "least_direct_gap_at": "Γ", "band_gap_with_spin_orbit_eV": null}, "ground_state": {"method": "r²SCAN", "program": "dft", "energy_above_hull_meV_per_atom": 0, "band_gap_eV": 4.29, "magnetic_order": "ferromagnetic", "kind_of_order_is_decided_in_this_method": false}, "notes_on_the_results": {"notes": ["The valence top is in the majority spin, and the conduction bottom in the other.", "The remaining notes are on the crystal's structure and ground state.", "The magnetic order is undecided, since the lowest states are too close to rank with confidence."]}, "run_times": {"this_property": ["HSE06 single point with band energies (32 atoms, 18 k-points, bands at 5 k-points, spin-polarised): 76 s on 16 vCPUs (Intel Xeon)."]}}